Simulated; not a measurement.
{"formula": "La3Y2Mg3", "space_group": "Immm", "property": "relaxed structure and formation energy", "method": {"name": "r²SCAN", "program": "dft", "known_error": "On alloys and other crystals with few anions or none in our tests, it missed measured formation enthalpies by 0.05 eV per atom and volumes by 1.5% on average. Its competing phases and elements may have used any of our builds. Put on one zero, their energies agreed within 0.13 meV per atom in nine of ten, but about one magnetic run in fifty ended in another state."}, "notes": ["A learned potential took the relaxation's first steps, and DFT finished it. No distortion of lower symmetry was looked for, except any that an order of spins or orbitals brings, so the crystal may be unstable against one.", "The hull is built from a list of measured and predicted phases of these elements, in the same method. Most of those were relaxed by a learned potential and then loosely by DFT, which in a few left the potential's cell as it was.", "In our tests the cohesive energies of 22 transition metals missed by 0.4 eV per atom on average, and a compound carries its elements' errors in proportion.", "The states at the Fermi level are averaged over about 0.1 eV.", "A label such as La1 counts that element's sites, in the structure's order.", "The formation energy is relative to double hcp La, hcp Y (ferromagnetic in r²SCAN, unlike the real metal; the moments lower that metal by about 40 meV per Y atom) and hcp Mg.", "Our list of phases has no other structure of this formula, so none was compared."], "caution": "Some of these results are doubtful; see the notes after them.", "structure": {"cell": {"a": 3.858, "b": 5.723, "c": 23.122}, "sites": [["La", "2a", 0, 0, 0], ["La", "4j", 0.5, 0, 0.3744], ["Y", "4i", 0, 0, 0.2352], ["Mg", "2c", 0.5, 0.5, 0], ["Mg", "4j", 0.5, 0, 0.1217]], "relaxed_in": "r²SCAN", "before_relaxation": {"source": "a calculated one from the Alexandria database", "space_group": "Immm", "cell": {"a": 3.851, "b": 5.676, "c": 23.011}, "sites": [["La", "2a", 0, 0, 0], ["La", "4j", 0.5, 0, 0.3745], ["Y", "4i", 0, 0, 0.2355], ["Mg", "2c", 0.5, 0.5, 0], ["Mg", "4j", 0.5, 0, 0.1211]]}}, "values": {"formation_energy_eV_per_atom": -0.07, "energy_above_hull_meV_per_atom": 24, "cohesive_energy_eV_per_atom": 3.22, "band_gap_eV": 0.0, "states_at_fermi_level_per_eV_per_atom": 1.19, "unenhanced_sommerfeld_coefficient_mJ_per_K2_per_mol_of_atoms": 2.8, "density_g_per_cm3": 4.34, "volume_Å3_per_atom": 31.91, "magnetic_order": "ferromagnetic", "kind_of_order_is_decided_in_this_method": false, "net_moment_μB_per_formula_unit": 0.86, "dimensions_of_bonding": 3, "is_polar": false, "nearest_neighbours_Å": {"Y–Mg": 3.26, "La–Mg": 3.41}, "neighbours": {"La1": "8 Mg (4 at 3.41 and 4 at 3.45 Å) and 6 La (2 at 3.86 and 4 at 4.08 Å)", "La2": "6 Mg (4 at 3.45 and 2 at 3.49 Å), 4 Y (2 at 3.75 and 2 at 3.82 Å) and 4 La (2 at 3.86 and 2 at 4.08 Å)", "Y": "2 Mg at 3.26 Å, 6 Y (4 at 3.52 and 2 at 3.86 Å) and 4 La (2 at 3.75 and 2 at 3.82 Å)", "Mg1": "8 La (4 at 3.45 and 4 at 3.49 Å)", "Mg2": "2 Y at 3.26 Å and 6 La (2 at 3.41 and 4 at 3.45 Å)"}, "shortest_distances_of_other_pairs_Å": {"Mg–Mg": 3.86}, "lowest_mixture_of_other_formulas": [{"formula": "LaMg", "space_group": "Pm-3m", "share_of_atoms": 0.75, "formation_energy_eV_per_atom": -0.125, "structure_is_from": "the Materials Project"}, {"formula": "Y", "share_of_atoms": 0.25}], "energy_above_that_mixture_meV_per_atom": 24}, "notes_on_the_results": {"notes": ["The relaxed crystal is itself among the listed phases, one from Alexandria.", "The magnetic order is undecided, since the lowest states are too close to rank with confidence. DFT often gives a metal weak moments that the real one lacks, so this one's may not be real."]}, "run_times": {"relaxation_and_ground_state": ["The learned potential PET-MAD, first guess at the structure, which DFT may not use (8 atoms): 11 s on 4 vCPUs (AMD EPYC).", "r²SCAN single point, 5 runs (8 atoms): from 11 s (120 k-points, light settings) to 29 s (120 k-points, spin-polarised, light settings) on 4 vCPUs (AMD EPYC), summing to 1.8 min.", "r²SCAN single point, 5 runs (spin-polarised): from 14 s (16 atoms, 60 k-points, light settings) to 27 s (8 atoms, 400 k-points) on 16 vCPUs (AMD EPYC), summing to 1.8 min.", "r²SCAN relaxation, 2 runs (8 atoms, 4 steps): 16 s (400 k-points) and 27 s (160 k-points, spin-polarised) on 16 vCPUs (AMD EPYC).", "r²SCAN single point with band energies (8 atoms, 400 k-points, bands at 142 k-points, spin-polarised): 41 s on 16 vCPUs (AMD EPYC).", "Together these used 58 vCPU-minutes."]}}